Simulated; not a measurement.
{"formula": "BaSnO3", "space_group": "Pm-3m", "property": "effective masses", "method": {"name": "r²SCAN without spin–orbit coupling or phonons, as the bare bands' conductivity masses, averaged over each edge's carriers at 300 K", "program": "The DFT code and BoltzTraP2 26.3.1", "known_error": "In our tests against HSE06 with spin–orbit coupling, r²SCAN's mean masses were 8% off for the electrons of 12 semiconductors and 13% off for the holes of nine, which were mostly too light."}, "notes": ["The distance to the next band is the least at one k-point, among the states within 0.1 eV of the edge.", "The remaining notes are on the crystal's structure and ground state.", "The gap of an oxide of Zn, Cd, In or tetravalent Sn in r²SCAN is often half the real one."], "structure": {"cell": {"a": 4.131}, "sites": [["Ba", "1a", 0, 0, 0], ["Sn", "1b", 0.5, 0.5, 0.5], ["O", "3c", 0, 0.5, 0.5]], "relaxed_in": "r²SCAN", "starting_structure": "a measured one from the Crystallography Open Database"}, "values": {"electron_mass_mₑ": 0.2, "electron_density_of_states_mass_mₑ": 0.2, "effective_density_of_conduction_states_at_300_K_per_cm3": 2.2e+18, "conduction_bottom_at": "Γ", "distance_to_the_next_conduction_band_eV": 3.92, "hole_mass_mₑ": 1.9, "hole_density_of_states_mass_mₑ": 6.4, "effective_density_of_valence_states_at_300_K_per_cm3": 4.1e+20, "valence_top_at": "R", "distance_to_the_next_valence_band_eV": 0.0}, "measured": ["The measured electron mass is about 0.19 mₑ (quoted by Aggoune et al., arXiv:2105.07817, 2021).", "Measured on BaSnO3 (Pm-3m): electron mass 0.35 m_e (film, 9e+19 carriers per cm³, La-doped, heteroepitaxial on SrTiO3, IR spectroscopy).", "Measured on BaSnO3 (Pm-3m): electron mass 0.4 m_e (film, 298 K, La-doped, epitaxial on (001) SrTiO3, from thermopower vs carrier density).", "Measured on BaSnO3 (cubic perovskite, Pm-3m): electron mass 0.19 m_e (film, 1.6e+19 carriers per cm³, n-type doped)."], "ground_state": {"method": "r²SCAN", "program": "dft", "energy_above_hull_meV_per_atom": 0, "magnetic_order": "none"}, "notes_on_the_results": {"notes": ["Three bands meet at the valence top."]}, "run_times": {"this_property": ["r²SCAN single point with band energies, 6 runs (5 atoms, 128 k-points): from 2 s (bands at 24 k-points) to 14 s (bands at 137 k-points) on 4 vCPUs, summing to 44 s.", "BoltzTraP2, band interpolation and Boltzmann transport (5 atoms, 4 bands, 318 irreducible k-points): 23 s on 4 vCPUs (AMD EPYC).", "Together these used 4.5 vCPU-minutes."]}}